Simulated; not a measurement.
{"formula": "Sr2AgAuP2", "space_group": "P-6m2", "property": "Mössbauer parameters", "of": {"nucleus": "197Au"}, "method": {"name": "r²SCAN", "program": "dft", "known_error": "Those of linear gold(I) were 11 to 38% too small, and those of square-planar gold(III) up to 1.9 mm/s off, most of all where the measured one is near zero."}, "notes": ["Spin–orbit coupling is left out, which can move the gradients at and beside Au. In our tests it moved some heavy elements' by next to nothing, and Bi's in Bi₂Se₃ by over half.", "The line was fitted to shifts from −1.47 to +2.45 mm/s, so one outside that range may be further off."], "values": {"sites": {"Au": {"isomer_shift_mm_per_s": null, "quadrupole_splitting_mm_per_s": 5.6, "Vzz_1e21_V_per_m2": 52.8, "asymmetry": 0, "Vzz_axis": "along c"}}}, "structure": {"cell": {"a": 4.373, "c": 8.411}, "sites": [["Sr", "2g", 0, 0, 0.2501], ["Ag", "1c", "1/3", "2/3", 0], ["Au", "1f", "2/3", "1/3", 0.5], ["P", "1d", "1/3", "2/3", 0.5], ["P", "1e", "2/3", "1/3", 0]], "relaxed_in": "r²SCAN", "starting_structure": "a calculated one from the Open Quantum Materials Database"}, "ground_state": {"method": "r²SCAN", "program": "dft", "energy_above_hull_meV_per_atom": 2, "magnetic_order": "none"}, "notes_on_the_results": {"notes": ["The parameters are for atoms at rest. Velocities are for the γ ray of 77.3 keV. The splitting has the sign of eQVzz, for the ground level's tabulated quadrupole moment Q of +547 mb (Stone, IAEA, INDC(NDS)-0833, 2021).", "At Au the isomer shift comes out as +3.27 mm/s.", "By Löwdin's projections in the DFT code, Au's d orbitals hold 9.62 electrons, and dxy + dx²−y² − (dxz + dyz)/2 − dz² is −0.05, with z along the axis of Vzz. These counts move charge from anions to cations, so they compare only between sites with like neighbours, and to about 0.03 electron. A positive imbalance makes Vzz more positive, but uneven p orbitals, which aren't counted, often outweigh it.", "The isomer shift is against a source in Pt, from the density at the nucleus by a straight line that is fitted to the measured shifts of 12 sites. It misses those by nearly a fifth of their range, so the shift isn't given as a value."]}, "run_times": {"this_property": ["r²SCAN single point with electric field gradients (6 atoms, 3,610 k-points): 30 s on 4 vCPUs (Intel Xeon).", "r²SCAN single point with electric field gradients on a coarser k-mesh as a check (6 atoms, 1,800 k-points): 78 s on 4 vCPUs (Intel Xeon).", "r²SCAN single point (6 atoms, 726 k-points): 19 s on 4 vCPUs (AMD EPYC).", "Together these used 8.5 vCPU-minutes."]}}